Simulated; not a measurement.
{"formula": "Ag2GaAlO4", "space_group": "P-3m1", "property": "core-level shift in X-ray photoemission", "of": {"line": "Ga 2p", "reference": "gallium, in space group 64"}, "method": {"name": "r²SCAN without spin–orbit coupling, with a core electron taken out of one atom in a supercell of 72 atoms, and the valence electrons relaxed (ΔSCF). Our own script subtracts the reference crystal's result", "program": "VASP 6.6.1, with our DFT code and pydefect 0.10.1 for a charged supercell's images", "known_error": "In our tests on 16 lines of oxides with a gap, 11 shifts were 0.4 to 1.5 eV above the measured ones, by 1.1 on average, and the others, which were Ti's and those of the narrow-gap Bi₂O₂Se, were up to 0.8 below them."}, "notes": ["The hole leaves the supercell charged. The screening part includes a correction of +0.37 eV for its periodic images, with the electrons' permittivity of 5.1 to 5.6 that our DFT code gives in r²SCAN.", "Counted from the valence band's top, as the known error's measurements of such crystals are too, a shift tells as much of that top as of the atom's charge. Counted from the Fermi level, as most spectra are, the line would lie higher by up to that top's real distance from the conduction band. The top is r²SCAN's, whose error differs between kinds of state, so a small shift between two crystals with unlike tops may be the functional's.", "A positive shift is a higher binding energy than the reference's. The initial-state part is from the level's depth in the ground state, and the screening part is positive where the hole is screened less well than in the reference. Satellites, vibrations and surfaces are left out.", "The level's depth is from the crystal's own cell, and the screening part from two runs of the supercell with the same settings, with the hole and without. There the hole's atom is a species of its own, and the others may have softer PAW files.", "The reference was calculated at its measured structure.", "The remaining notes are on the crystal's structure and ground state.", "r²SCAN puts Cu's and Ag's filled d levels too high, so such a compound's gap is typically 0.8 to 1.5 eV too narrow, and can close."], "values": {"binding_energy_from_the_valence_band_top_eV": 1115.86, "binding_energy_shift_eV": -0.54, "initial_state_part_eV": -2.45, "screening_part_eV": 1.91, "counted_from": "the valence band's top", "reference_counted_from": "the Fermi level"}, "structure": {"cell": {"a": 2.931, "c": 12.349}, "sites": [["Ag", "2d", "1/3", "2/3", 0.253], ["Ga", "1a", 0, 0, 0], ["Al", "1b", 0, 0, 0.5], ["O", "2d", "1/3", "2/3", 0.0827], ["O", "2d", "1/3", "2/3", 0.4238]], "relaxed_in": "r²SCAN", "starting_structure": "a calculated one from the Open Quantum Materials Database"}, "ground_state": {"method": "r²SCAN", "program": "our DFT code", "energy_above_hull_meV_per_atom": 8, "magnetic_order": "none"}, "run_times": {"this_property": ["Our DFT code, r²SCAN DFPT permittivity and Born charges with their ground state (8 atoms, 225 k-points, 225-point k-mesh for the density and further k-points of its own for the field's response): 5 s on 16 vCPUs (AMD EPYC).", "pydefect, image-charge correction: 2 s on 4 vCPUs (Intel Xeon).", "Its runs, timed or not, include those on its reference."]}}